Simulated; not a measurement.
{"formula": "Sc4Mg3Ru", "space_group": "P4/mmm", "property": "Mössbauer parameters", "of": {"nucleus": "99Ru"}, "method": {"name": "r²SCAN", "program": "dft", "known_error": "In our tests its isomer shifts missed 11 measured ones by 0.06 mm/s on average, of a range of 1.9."}, "notes": ["The parameters are for atoms at rest. Velocities are for the γ ray of 89.4 keV. The coupling is eQVzz, for the excited level's tabulated quadrupole moment Q of +231 mb (Stone, IAEA, INDC(NDS)-0833, 2021).", "The isomer shift is against Ru metal, from the density at the nucleus by a straight line that is fitted to the measured shifts of 11 sites. Four of those are complex ions, which we calculated in salts of our own choice. We haven't compared this nucleus's calculated couplings with measured ones."], "values": {"sites": {"Ru": {"isomer_shift_mm_per_s": -0.02, "quadrupole_coupling_mm_per_s": 0.28, "Vzz_1e21_V_per_m2": 3.63, "asymmetry": 0, "Vzz_axis": "along c"}}}, "structure": {"cell": {"a": 3.257, "c": 16.423}, "sites": [["Sc", "2g", 0, 0, 0.1354], ["Sc", "2g", 0, 0, 0.4081], ["Mg", "1c", 0.5, 0.5, 0], ["Mg", "2h", 0.5, 0.5, 0.2679], ["Ru", "1d", 0.5, 0.5, 0.5]], "relaxed_in": "r²SCAN", "starting_structure": "a calculated one from the Alexandria database"}, "ground_state": {"method": "r²SCAN", "program": "dft", "energy_above_hull_meV_per_atom": 8, "magnetic_order": "none"}, "notes_on_the_results": {"notes": ["By Löwdin's projections, Ru's d orbitals hold 7.57 electrons, and dxy + dx²−y² − (dxz + dyz)/2 − dz² is −0.09, with z along the axis of Vzz. These counts move charge from anions to cations, so they compare only between sites with like neighbours, and to about 0.03 electron. A positive imbalance makes Vzz more positive, but uneven p orbitals, which aren't counted, often outweigh it."]}, "run_times": {"this_property": ["r²SCAN single point with electric field gradients (8 atoms, 2,352 k-points): 12 s on 16 vCPUs (AMD EPYC).", "r²SCAN single point with electric field gradients (8 atoms, 1,176 k-points): 21 s on 4 vCPUs (AMD EPYC).", "r²SCAN single point (8 atoms, 484 k-points): 15 s on 4 vCPUs (AMD EPYC).", "Together these used 5.6 vCPU-minutes."]}}